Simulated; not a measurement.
{"formula": "KCo(HCO2)3", "space_group": "C2/c", "property": "orbital make-up of the electronic states", "method": {"name": "r²SCAN+U (U = 2.3 eV on Co), with Löwdin's projections of the states", "program": "our DFT code", "known_error": "In our tests on eleven compounds of Cr to Ni, VASP's U, which acts on other orbitals than our DFT code's, gave the d states 1 to 9 points more of the valence edge, in one made the lowest empty state another band's, and moved the d states' centre up by up to 0.4 eV and the anion's p down by up to 0.6 in the five where those were compared, while another choice of orbitals often changes a share by 10 to 60% of itself."}, "notes": ["Our DFT code projects the states on free atoms' orbitals, made orthogonal by Löwdin's method, and our own script averages over energy, so counts and shares are approximate.", "A shell's centre is the mean energy of the middle 80% of its filled states, over all its element's atoms, and its marks are the means around their 10% and 90% points. Its count includes its share of the bonds, so a formally empty shell has one too.", "What a shell has below the lowest energy that is counted, as in the 2s bands of N, O and F, is left out, so its count can be short.", "Energies are from the valence-band top, and states are counted down to −12 eV, or −17 for K 3p. A shell may have gaps between its marks, so its centre is a mean and needn't be a level. Weight in a distant band can pull a mark far out, and the centre too.", "The U lowers the filled states of the shell that it acts on and raises the empty ones, so these figures depend on its size.", "The shares of the highest filled and the lowest empty state are means over any states that are degenerate with them. Those within 0.3 eV can differ, since a flatter band nearby can outweigh that state.", "The rest of the states lies in shells that aren't named, such as most elements' outer s, or in no orbital, as between the atoms. Most metals' empty p shells aren't projected on, so their neighbours' counts and shares take in part of that weight.", "The remaining notes are on the crystal's structure and ground state.", "In our tests on oxides, the gap in r²SCAN with a U missed measured ones by 0.5 eV on average, and was about as often too wide as too narrow.", "r²SCAN+U can choose the wrong magnetic order, or give one to a crystal that really has none."], "caution": "The crystal's structure or ground state is in some doubt; see the notes after the results.", "structure": {"cell": {"a": 10.752, "b": 8.982, "c": 6.819, "beta": 94.53}, "sites": [["K", "4e", 0, 0.1019, 0.25], ["Co", "4c", 0.25, 0.25, 0], ["H", "4e", 0, 0.6206, 0.25], ["H", "8f", 0.1179, 0.4492, 0.4789], ["C", "4e", 0, 0.7434, 0.25], ["C", "8f", 0.1794, 0.4442, 0.3567], ["O", "8f", 0.07, 0.1912, 0.8785], ["O", "8f", 0.1653, 0.3336, 0.2451], ["O", "8f", 0.2452, 0.9503, 0.6585]], "relaxed_in": "r²SCAN+U (U = 2.3 eV on Co)", "starting_structure": "a measured one from the Crystallography Open Database"}, "values": {"filled_shells": {"K 3p": {"electrons_per_atom": 6.0, "centre_eV": -11.63, "lower_mark_eV": -11.8, "upper_mark_eV": -11.4}, "Co 3d": {"electrons_per_atom": 7.2, "centre_eV": -2.16, "lower_mark_eV": -5.0, "upper_mark_eV": -0.2}, "H 1s": {"electrons_per_atom": 0.8, "centre_eV": -6.0, "lower_mark_eV": -9.8, "upper_mark_eV": -1.1}, "C 2p": {"electrons_per_atom": 2.0, "centre_eV": -6.49, "lower_mark_eV": -9.6, "upper_mark_eV": -4.4}, "O 2p": {"electrons_per_atom": 4.8, "centre_eV": -3.65, "lower_mark_eV": -7.7, "upper_mark_eV": -1.1}}, "shares_within_0.3_eV_of_the_valence_band_top_percent": {"Co 3d": 56, "O 2p": 39, "H 1s": 3, "C 2p": 1, "the rest": 1}, "shares_within_0.3_eV_of_the_conduction_band_bottom_percent": {"Co 3d": 89, "C 2p": 5, "O 2p": 4, "the rest": 2}, "shares_of_the_highest_filled_state_percent": {"Co 3d": 74, "O 2p": 25, "the rest": 1}, "shares_of_the_lowest_empty_state_percent": {"Co 3d": 84, "C 2p": 9, "O 2p": 5, "the rest": 2}, "other_spins_edge_below_the_valence_band_top_eV": 0.12, "other_spins_edge_above_the_conduction_band_bottom_eV": 0.89, "top_and_bottom_have_opposite_spins": false}, "ground_state": {"method": "r²SCAN+U", "program": "our DFT code", "energy_above_hull_meV_per_atom": 117, "magnetic_order": "ferromagnetic", "kind_of_order_is_decided_in_this_method": false}, "notes_on_the_results": {"notes": ["The highest energy at which K 3p holds most of the states is −11.56 eV, and the next band begins 1.30 eV above that.", "The remaining notes are on the crystal's structure and ground state.", "The lowest calculated mixture of competing phases rests on the fitted energy of Co, with which that metal's compounds are usually off by 0.1 eV for each of its atoms, and seldom by over 0.3. Alloys and other metal-rich compounds of Co are left out in r²SCAN+U, and one of them might lower the mixture.", "The magnetic order is undecided, since the lowest states are too close to rank with confidence.", "The gap depends on the order: in r²SCAN+U and on the same k-points, another state, with opposed spins and no net moment, has a gap that is 0.14 eV wider.", "The electrons with a U may settle in several states, and this is the lowest that a search found in this cell."]}, "run_times": {"this_property": ["Our DFT code, r²SCAN+U single point with density of states (28 atoms, 4×4×4 k-mesh, 8×8×8 k-mesh for the density of states, spin-polarised): 89 s on 16 vCPUs (AMD EPYC)."]}}